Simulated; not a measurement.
{"formula": "La5Sn2", "space_group": "C2/c", "property": "orbital make-up of the electronic states", "method": {"name": "r²SCAN, with Löwdin's projections of the states", "program": "our DFT code", "known_error": "In our tests on 61 crystals, our DFT code and VASP agreed within 0.05 eV on a centre and 1 point on a share nine times in ten, but another choice of orbitals often changes a share by 10 to 60% of itself, and typically moves a centre by 0.1 eV, or by 0.3 for an early metal's d and 0.7 for a metal's p."}, "notes": ["Our DFT code projects the states on free atoms' orbitals, made orthogonal by Löwdin's method, and our own script averages over energy, so counts and shares are approximate.", "A shell's centre is the mean energy of the middle 80% of its filled states, over all its element's atoms, and its marks are the means around their 10% and 90% points. Its count includes its share of the bonds, so a formally empty shell has one too.", "Energies are from the Fermi level, and states are counted down to −12 eV, or −17 for La 5d, Sn 5s and Sn 5p. A shell may have gaps between its marks, so its centre is a mean and needn't be a level. Weight in a distant band can pull a mark far out, and the centre too.", "Densities of states are of both spins, and are converged to about 5%, except beside narrow peaks and in dips. Those at the Fermi level are averaged over about 0.1 eV, so beside a steep edge they take in its tail.", "The rest of the states lies in shells that aren't named, such as most elements' outer s, or in no orbital, as between the atoms. Most metals' empty p shells aren't projected on, so their neighbours' counts and shares take in part of that weight.", "The d shell of La is wide enough to take in part of the neighbours' states, so its weight in the filled states and at the Fermi level can be too high.", "The f shell of La is empty in the free atom, so its count is mixed in from other states, and its weight in the filled states and at the Fermi level depends much on the projection.", "These states are calculated without spin–orbit coupling, which would split Sn 5p."], "structure": {"cell": {"a": 16.727, "b": 6.11, "c": 9.279, "beta": 95.59}, "sites": [["La", "4e", 0, 0.2327, 0.25], ["La", "8f", 0.1094, 0.3023, 0.9399], ["La", "8f", 0.2227, 0.0829, 0.3249], ["Sn", "8f", 0.0937, 0.2025, 0.5906]], "relaxed_in": "r²SCAN", "starting_structure": "a calculated one from the Alexandria database"}, "values": {"filled_shells": {"La 5d": {"electrons_per_atom": 2.2, "centre_eV": -1.25, "lower_mark_eV": -4.0, "upper_mark_eV": -0.2}, "La 4f": {"electrons_per_atom": 0.1, "centre_eV": -0.97, "lower_mark_eV": -2.8, "upper_mark_eV": -0.2}, "Sn 5s": {"electrons_per_atom": 1.3, "centre_eV": -7.09, "lower_mark_eV": -7.4, "upper_mark_eV": -6.4}, "Sn 5p": {"electrons_per_atom": 2.8, "centre_eV": -1.85, "lower_mark_eV": -2.7, "upper_mark_eV": -0.8}}, "states_at_the_fermi_level_per_eV_per_atom": 1.0, "mean_states_per_eV_per_atom_in_ranges_from_the_fermi_level": {"−1.5 to 0 eV": 0.94, "−0.3 to 0 eV": 0.91, "0 to 0.3 eV": 1.0, "0 to 1.5 eV": 1.42}, "shares_at_the_fermi_level_percent": {"La 5d": 77, "La 4f": 8, "Sn 5p": 7, "Sn 5s": 1, "the rest": 8}, "states_at_the_fermi_level_per_eV_per_atom_of_its_element": {"La 5d": 1.08, "La 4f": 0.11, "Sn 5s": 0.019, "Sn 5p": 0.25}}, "ground_state": {"method": "r²SCAN", "program": "our DFT code", "energy_above_hull_meV_per_atom": 51, "magnetic_order": "none"}, "notes_on_the_results": {"notes": ["Within 1.5 eV of the Fermi level the density of states, per eV and atom and averaged over about 0.1 eV, is highest (2.66) at the upper end of that range. Within 1.5 eV of the Fermi level it is lowest (0.68) at −1.10 eV."]}, "run_times": {"this_property": ["Our DFT code, r²SCAN single point with density of states (14 atoms, 144 k-points, 1,008-point k-mesh for the density of states): 2.2 min on 16 vCPUs (AMD EPYC)."]}}